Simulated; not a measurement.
{"formula": "Cs4(HSeO4)2(H3AsO4)(SeO4)", "space_group": "P2_1", "property": "Bader charges", "method": {"name": "r²SCAN, with Bader's analysis of the density", "program": "our DFT code", "known_error": "In our tests on over 100 crystals, our DFT code's and VASP's mean charges of an element differed by 0.01 e in the median, and by about 0.3 e at most, in perchlorates, where our DFT code's match a calculation with all the electrons."}, "notes": ["Sites are numbered by element in the order of the structure's list, and are given only where an element's atoms differ by 0.05 e or more.", "A Bader charge is not an oxidation state: in a salt it's usually smaller, and in an alloy it also counts how the atoms share the space.", "Our own script averages the atoms' charges, and gives any maximum of the density on a bond between two like atoms of a non-metal or metalloid to those atoms.", "The remaining notes are on the crystal's structure and ground state.", "The gap in r²SCAN is typically 20 to 30% too narrow, by our tests."], "caution": "The crystal's structure or ground state is in some doubt; see the notes after the results.", "values": {"mean_charges_e": {"Cs": 0.92, "H": 0.65, "As": 2.82, "Se": 2.93, "O": -1.16}, "charges_of_unlike_sites_e": {"O1": -1.13, "O2": -1.14, "O3": -1.16, "O4": -1.25, "O5": -1.21, "O6": -1.24, "O7": -1.12, "O8": -1.12, "O9": -1.12, "O10": -1.12, "O11": -1.15, "O12": -1.13, "O13": -1.14, "O14": -1.16, "O15": -1.24, "O16": -1.13}, "mean_basin_volumes_Å3": {"Cs": 36.7, "H": 1.4, "As": 8.3, "Se": 8.9, "O": 18.7}}, "structure": {"cell": {"a": 5.938, "b": 13.9, "c": 11.968, "beta": 96.19}, "sites": [["Cs", "2a", 0.2058, 0, 0.4074], ["Cs", "2a", 0.2231, 0.2565, 0.1364], ["Cs", "2a", 0.2835, 0.0174, 0.8626], ["Cs", "2a", 0.2924, 0.2786, 0.5841], ["H", "2a", 0.1297, 0.6782, 0.3231], ["H", "2a", 0.1096, 0.9192, 0.0887], ["H", "2a", 0.2301, 0.6428, 0.0203], ["H", "2a", 0.3678, 0.6028, 0.6838], ["H", "2a", 0.404, 0.3257, 0.8924], ["As", "2a", 0.2533, 0.7696, 0.1426], ["Se", "2a", 0.2251, 0.7544, 0.6487], ["Se", "2a", 0.2468, 0.5099, 0.8683], ["Se", "2a", 0.2723, 0.5262, 0.3579], ["O", "2a", 0.0207, 0.2014, 0.3574], ["O", "2a", 0.0324, 0.0153, 0.1331], ["O", "2a", 0.0666, 0.6174, 0.3537], ["O", "2a", 0.1431, 0.6648, 0.0853], ["O", "2a", 0.184, 0.7831, 0.2708], ["O", "2a", 0.1574, 0.858, 0.0499], ["O", "2a", 0.2063, 0.4606, 0.2468], ["O", "2a", 0.2448, 0.4719, 0.4755], ["O", "2a", 0.2858, 0.8133, 0.7653], ["O", "2a", 0.2643, 0.8146, 0.5365], ["O", "2a", 0.3411, 0.4182, 0.9475], ["O", "2a", 0.3152, 0.4974, 0.7394], ["O", "2a", 0.3593, 0.6097, 0.9243], ["O", "2a", 0.4279, 0.6622, 0.6493], ["O", "2a", 0.4589, 0.2612, 0.8641], ["O", "2a", 0.4851, 0.0808, 0.6441]], "relaxed_in": "r²SCAN", "starting_structure": "a calculated one from the Materials Project"}, "ground_state": {"method": "r²SCAN", "program": "our DFT code", "energy_above_hull_meV_per_atom": 0, "magnetic_order": "none"}, "notes_on_the_results": {"notes": ["The remaining notes are on the crystal's structure and ground state.", "The crystal's relaxation moved far from the starting structure."]}, "run_times": {"this_property": ["Our DFT code, r²SCAN single point with Bader charges (58 atoms, 40 k-points): 68 s on 16 vCPUs (AMD EPYC)."]}}